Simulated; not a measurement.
{"formula": "Ca3NF3", "space_group": "Pm-3m", "property": "Bader charges", "method": {"name": "r²SCAN, with Bader's analysis of the density", "program": "our DFT code", "known_error": "In our tests on over 100 crystals, our DFT code's and VASP's mean charges of an element differed by 0.01 e in the median, and by about 0.3 e at most, in perchlorates, where our DFT code's match a calculation with all the electrons."}, "notes": ["A Bader charge is not an oxidation state: in a salt it's usually smaller, and in an alloy it also counts how the atoms share the space.", "Our own script averages the atoms' charges, and gives any maximum of the density on a bond between two like atoms of a non-metal or metalloid to those atoms.", "The remaining notes are on the crystal's structure and ground state.", "The gap in r²SCAN is typically 20 to 30% too narrow, by our tests."], "structure": {"cell": {"a": 4.78}, "sites": [["Ca", "3c", 0, 0.5, 0.5], ["N", "1b", 0.5, 0.5, 0.5], ["F", "3d", 0.5, 0, 0]], "relaxed_in": "r²SCAN", "starting_structure": "a calculated one, made by putting other elements into a structure from the Materials Project or the Crystallography Open Database and relaxing it with the learned potential PET-OMat"}, "values": {"mean_charges_e": {"Ca": 1.54, "N": -2.03, "F": -0.86}, "mean_basin_volumes_Å3": {"Ca": 12.2, "N": 20.0, "F": 17.3}}, "ground_state": {"method": "r²SCAN", "program": "our DFT code", "energy_above_hull_meV_per_atom": 33, "magnetic_order": "none"}, "run_times": {"this_property": ["Our DFT code, r²SCAN single point with Bader charges (7 atoms, 500 k-points): 4 s on 4 vCPUs (AMD EPYC)."]}}